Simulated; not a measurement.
{"property": "core-level binding energies and their shifts (XPS)", "surface": "hydroxylated monoclinic HfO₂(-111), with 2.3 terminal OH, 2.3 bridging OH and 2.3 H₂O per nm²", "species": "Hf(NEtMe)4 (tetrakis(ethylmethylamido)hafnium), adsorbed whole. Its Hf is bonded to 1 O of the surface; 1 of its N is bonded to 1 Hf of the surface. Within the slab 1 Hf–O bond opened and 1 Hf–O bond formed.", "structure_from": "r²SCAN+rVV10 in our DFT code relaxed it, after a search with a learned potential. It's a structure in which the adsorbate stays whole, but not the lowest.", "series": ["Core levels after adsorption of compounds of Hf on hydroxylated monoclinic HfO₂(-111), with 2.3 terminal OH, 2.3 bridging OH and 2.3 H₂O per nm², changing the ligands", "Core levels after adsorption of Hf(NEtMe)4 on monoclinic HfO₂(-111), changing how the surface is ended"], "slab": "The slab was cut from the bulk crystal, with 3 trilayers, of which the lowest is held. Water was partly split on it, at places that were sought with the learned potential PET-MAD and ranked in r²SCAN+rVV10. Its back has the same ending, which is held too. Here its cell has 56 H, 84 O, 37 Hf, 12 C and 4 N in all, on 1.31 nm², which makes 0.76 of the added species per nm².", "definition": "A binding energy is the energy that takes one electron out of that atom's core shell, with the other electrons relaxed and the nuclei held, as in the main line of an X-ray photoelectron spectrum (XPS). It counts from the clean face's vacuum level, with the substrate's own lines held where they are on the clean face, as spectra are aligned in practice. A measured spectrum counts from the sample's Fermi level, and so lies several eV lower, so it's the distances between the lines here, the substrate's included, that compare with one. A shift is this line less the other, so that a positive one is a higher binding energy. Its initial-state part is the change in the depth of the shell's Kohn–Sham level without a hole, and its final-state part is the rest, which is negative where the hole is better screened. Satellites, multiplets and vibrations are left out.", "method": "Plane-wave PAW DFT in VASP 6.6.1, in r²SCAN, HSE06 and PBEsol, all on that one structure, with a cutoff of 450 eV, real-space projectors, Gaussian smearing of 0.05 eV, the Γ point, and the Coulomb kernel cut off across the vacuum. The PAW files are H, O, Hf_sv_GW, C and N_GW. Each energy is the difference of two self-consistent total energies, with and without the hole (ΔSCF). The hole is spherical and has no spin, and the rest of the core is frozen. The runs have no spin. The electron leaves the slab. Our own classical correction turns the thin slab, with a hole in every cell, into a thick solid with one hole. It treats the hole as a charge in a layered dielectric (after Komsa and Pasquarello, Phys. Rev. Lett. 110, 095505, 2013), whose permittivity is the slab's own answer to a field in r²SCAN. With a hole the bands' fillings are held, with few or no empty bands, so VASP's warnings of too few bands and of their order are expected. The energy is minimised until a step gains under 3 meV, or for at most 16 steps (twice, if those still gain over 30), in PBEsol from the ground state's orbitals, and then in each other functional from the last one's. That aims at the state which grows out of the ground state, though where the hole pulls an empty level down, electrons can drift into it. Charges are Bader's, from critic2, and count the hole's own. They're only a rough guide to a shift, since a hole makes its atom's basin swell, and the border between two atoms of one element moves easily. So a species' gain of Bader electrons overstates what the hole draws from the slab, most of all where its atom is bonded to the surface. A bond here is a distance within about 0.4 Å of the sum of two covalent radii.", "scale": "The calculation gives only differences, so each functional is made to match one measured line of each element, which no shift depends on: Hf 4f7/2 at 14.2 eV from the Fermi level in hafnium (as given by the X-Ray Data Booklet), with HSE06 made to match r²SCAN on HfCl4 gas instead; N 1s at 405.52 eV in NH3 gas (as given by Jana and Herbert, 2023); C 1s at 290.84 eV in CH4 gas (as given by Wang and Chong, 2025); O 1s at 539.9 eV in H2O gas (as given by Ozaki et al., 2016). ", "known_errors": "Our lab check was on OH, water and small molecules on oxides, half of them on TiO₂. r²SCAN missed 14 measured shifts between two lines of one element in one sample by 0.30 eV on average, or 11% of their mean size (HSE06 by 0.31 eV and PBEsol by 0.29 eV), and by 1.1 at most, and had the right sign in 14 of the 14 of 0.2 eV or more. It missed 4 distances between lines of unlike elements by 0.34 eV on average, or 0.16% (HSE06 by 0.26 eV and PBEsol by 0.53 eV), and by 0.5 at most. That met our own marks. It had no case like this one, with such a species on this sort of substrate, so these values' errors may be larger. A transition metal's own line in a compound is less sure: r²SCAN missed 6 measured shifts of Ti, Cr, Fe and Co between gases by 0.45 eV on average, or 18% (HSE06 by 0.30 eV). The scale of Hf is set in a metallic crystal, and carries over to other materials less well. On such scales r²SCAN's binding energies of gases were off from measurements by -0.1 to +0.1 eV for Sn, -1.2 to -0.3 eV for Ti, -1.1 to -0.3 eV for Cr, +0.3 to +0.4 eV for Fe and +0.2 to +0.9 eV for Co (at most 0.3%), and no other element was tested. A distance between such a line and another element's has that error too, and shifts between like compounds should be surer. On the molecules by which we chose the PAW files, r²SCAN's shifts differed on average from those of all-electron PySCF, whose whole core relaxes, by 0.04 eV for Hf (2%; 3 molecules; 0.25 eV in the final-state part alone), 0.04 eV for N (1%; 8 molecules; 0.02 eV in the final-state part alone), 0.05 eV for C (1%; 10 molecules; 0.03 eV in the final-state part alone) and 0.03 eV for O (2%; 8 molecules; 0.05 eV in the final-state part alone). In tests on a few insulators and semiconductors, a line moved by 0.03 eV on average and 0.16 at most with the holes twice as far apart, at the same coverage (21 holes, in PBEsol); by 0.03 eV on average and 0.10 at most with a thicker slab (9 holes, in PBEsol); by 0.01 eV on average and 0.08 at most with a finer k-mesh (15 holes, in PBEsol); by 0.03 eV on average and 0.13 at most with a cutoff of 600 eV and exact projectors (9 holes, in r²SCAN). Between our thin slabs of one compound, the distance of the substrate's own lines from each other varies by up to about 0.4 eV (0.7 in SrTiO₃). No shift of a surface species from a free molecule was checked against measurements, and such a one also has the error of the face's vacuum level. The lines are for this coverage, and include the field of the species in the other cells. In three PBEsol tests outside metals, a quarter of the coverage moved a line by 0.14 to 0.37 eV, or 14 to 27% of the species' change to the vacuum level. A line also depends on its structure: bonds 0.02 Å shorter moved one molecule's Hf 4f by 0.22 eV.", "not_calculated": "The lines of 1 further sort of atom in or beside the species.", "substrate": {"about": "Its own lines are of a hole on one atom near the clean slab's middle, which is only 5 Å under its outermost atoms, moved by their initial-state shifts to the mean of that element's atoms there.", "binding_energy_eV": {"Hf 4f7/2": {"r²SCAN": 20.85, "HSE06": 20.83, "PBEsol": 20.5}, "O 1s": {"r²SCAN": 534.74, "HSE06": 534.72, "PBEsol": 534.89}}, "standard_deviation_of_those_atoms'_levels_in_r²SCAN_eV": {"Hf": 0.04, "O": 0.27}, "electronic_permittivity_in_the_slab's_middle_in_r²SCAN": 4.5, "change_of_the_vacuum_level_from_the_clean_face's_in_r²SCAN_eV": -0.24}, "lines": [{"line": "Hf 4f7/2", "atom": "Hf1", "which_is": "Hf in Hf(NEtMe)4, bonded to 4 N, and to O of the surface", "atoms_like_it_with_itself": 1, "bond_lengths_ang": {"N": [2.04, 2.06, 2.07, 2.27], "surface O": [2.37]}, "height_over_the_clean_face's_outermost_heavy_atom_ang": 1.6, "binding_energy_eV": {"r²SCAN": 20.17, "HSE06": 20.2, "PBEsol": 19.84}, "shifts": [{"from": "the substrate's own line", "eV": {"r²SCAN": -0.68, "HSE06": -0.63, "PBEsol": -0.66}, "initial-state_part_in_r²SCAN_eV": -0.6, "final-state_part_in_r²SCAN_eV": -0.08}, {"from": "free Hf(NEtMe)4's Hf bonded to 4 N", "eV": {"r²SCAN": 0.04, "HSE06": 0.07, "PBEsol": -0.02}, "initial-state_part_in_r²SCAN_eV": 0.94, "final-state_part_in_r²SCAN_eV": -0.9}], "in_r²SCAN": {"bader_charge_without_and_with_the_hole_e": [2.39, 2.38], "species'_gain_of_bader_electrons_with_the_hole": 0.15, "correction_for_the_hole's_images_already_included_eV": 3.04}}, {"line": "N 1s", "atom": "N2", "which_is": "N in Hf(NEtMe)4, bonded to 2 C and Hf, and to Hf of the surface", "atoms_like_it_with_itself": 1, "bond_lengths_ang": {"C": [1.48, 1.5], "Hf": [2.27], "surface Hf": [2.48]}, "height_over_the_clean_face's_outermost_heavy_atom_ang": 0.6, "binding_energy_eV": {"r²SCAN": 402.71, "HSE06": 402.82, "PBEsol": 402.85}, "shifts": [{"from": "free Hf(NEtMe)4's N bonded to 2 C and Hf", "eV": {"r²SCAN": -0.06, "HSE06": -0.01, "PBEsol": -0.11}, "initial-state_part_in_r²SCAN_eV": 1.01, "final-state_part_in_r²SCAN_eV": -1.07}], "in_r²SCAN": {"bader_charge_without_and_with_the_hole_e": [-1.26, -1.19], "species'_gain_of_bader_electrons_with_the_hole": 0.17, "correction_for_the_hole's_images_already_included_eV": 2.89}}, {"line": "C 1s", "atom": "C3", "which_is": "C in Hf(NEtMe)4, bonded to 2 H, N and C", "atoms_like_it_with_itself": 4, "bond_lengths_ang": {"H": [1.1, 1.1], "N": [1.46], "C": [1.52]}, "height_over_the_clean_face's_outermost_heavy_atom_ang": 1.2, "binding_energy_eV": {"r²SCAN": 290.01, "HSE06": 290.05, "PBEsol": 289.98}, "shifts": [{"from": "free Hf(NEtMe)4's C bonded to 2 H, N and C", "eV": {"r²SCAN": -0.81, "HSE06": -0.81, "PBEsol": -0.86}, "initial-state_part_in_r²SCAN_eV": 0.31, "final-state_part_in_r²SCAN_eV": -1.12}], "in_r²SCAN": {"bader_charge_without_and_with_the_hole_e": [0.39, -0.74], "species'_gain_of_bader_electrons_with_the_hole": 0.08, "range_of_the_like_atoms'_initial-state_shifts_from_this_one_eV": [-0.19, 0.24], "correction_for_the_hole's_images_already_included_eV": 2.95}}, {"line": "N 1s", "atom": "N4", "which_is": "N in Hf(NEtMe)4, bonded to 2 C and Hf", "atoms_like_it_with_itself": 3, "bond_lengths_ang": {"C": [1.45, 1.46], "Hf": [2.06]}, "height_over_the_clean_face's_outermost_heavy_atom_ang": 2.3, "binding_energy_eV": {"r²SCAN": 402.12, "HSE06": 402.18, "PBEsol": 402.28}, "shifts": [{"from": "free Hf(NEtMe)4's N bonded to 2 C and Hf", "eV": {"r²SCAN": -0.62, "HSE06": -0.63, "PBEsol": -0.64}, "initial-state_part_in_r²SCAN_eV": 0.18, "final-state_part_in_r²SCAN_eV": -0.8}], "in_r²SCAN": {"bader_charge_without_and_with_the_hole_e": [-1.29, -1.2], "species'_gain_of_bader_electrons_with_the_hole": 0.11, "range_of_the_like_atoms'_initial-state_shifts_from_this_one_eV": [-0.13, 0.18], "correction_for_the_hole's_images_already_included_eV": 3.07}}, {"line": "C 1s", "atom": "C5", "which_is": "C in Hf(NEtMe)4, bonded to 3 H and N", "atoms_like_it_with_itself": 4, "bond_lengths_ang": {"H": [1.09, 1.09, 1.1], "N": [1.45]}, "height_over_the_clean_face's_outermost_heavy_atom_ang": 1.3, "binding_energy_eV": {"r²SCAN": 289.94, "HSE06": 289.96, "PBEsol": 289.88}, "shifts": [{"from": "free Hf(NEtMe)4's C bonded to 3 H and N (the mean of 4 such atoms, at 290.79 eV in r²SCAN, which lie from 290.73 to 290.92)", "eV": {"r²SCAN": -0.85, "HSE06": -0.85, "PBEsol": -0.88}, "initial-state_part_in_r²SCAN_eV": 0.18, "final-state_part_in_r²SCAN_eV": -1.03}], "in_r²SCAN": {"bader_charge_without_and_with_the_hole_e": [0.38, -0.77], "species'_gain_of_bader_electrons_with_the_hole": 0.09, "range_of_the_like_atoms'_initial-state_shifts_from_this_one_eV": [-0.13, 0.31], "correction_for_the_hole's_images_already_included_eV": 2.95}}, {"line": "C 1s", "atom": "C6", "which_is": "C in Hf(NEtMe)4, bonded to 3 H and C", "atoms_like_it_with_itself": 4, "bond_lengths_ang": {"H": [1.09, 1.09, 1.09], "C": [1.53]}, "height_over_the_clean_face's_outermost_heavy_atom_ang": 4.6, "binding_energy_eV": {"r²SCAN": 289.61, "HSE06": 289.63, "PBEsol": 289.61}, "shifts": [{"from": "free Hf(NEtMe)4's C bonded to 3 H and C", "eV": {"r²SCAN": -0.49, "HSE06": -0.49, "PBEsol": -0.5}, "initial-state_part_in_r²SCAN_eV": 0.24, "final-state_part_in_r²SCAN_eV": -0.73}], "in_r²SCAN": {"bader_charge_without_and_with_the_hole_e": [0.01, -1.09], "species'_gain_of_bader_electrons_with_the_hole": 0.1, "range_of_the_like_atoms'_initial-state_shifts_from_this_one_eV": [-0.07, 0.04], "correction_for_the_hole's_images_already_included_eV": 3.32}}, {"line": "Hf 4f7/2", "atom": "Hf7", "which_is": "surface Hf bonded to 6 O, and to N of the species", "atoms_like_it_with_itself": 1, "bond_lengths_ang": {"O": [2.05, 2.11, 2.17, 2.17, 2.18, 2.21], "species N": [2.48]}, "height_over_the_clean_face's_outermost_heavy_atom_ang": -1.9, "binding_energy_eV": {"r²SCAN": 20.96, "HSE06": 20.98, "PBEsol": 20.58}, "shifts": [{"from": "the substrate's own line", "eV": {"r²SCAN": 0.1, "HSE06": 0.15, "PBEsol": 0.08}, "initial-state_part_in_r²SCAN_eV": 0.16, "final-state_part_in_r²SCAN_eV": -0.06}], "in_r²SCAN": {"bader_charge_without_and_with_the_hole_e": [2.65, 2.76], "correction_for_the_hole's_images_already_included_eV": 2.68}}, {"line": "O 1s", "atom": "O8", "which_is": "surface O bonded to H and Hf, and to Hf of the species", "atoms_like_it_with_itself": 1, "bond_lengths_ang": {"H": [0.97], "Hf": [2.18], "species Hf": [2.37]}, "hydrogen_bonds": ["accepted from O, 1.66 Å from the H"], "height_over_the_clean_face's_outermost_heavy_atom_ang": -0.3, "binding_energy_eV": {"r²SCAN": 536.0, "HSE06": 535.98, "PBEsol": 536.0}, "shifts": [{"from": "the substrate's own line", "eV": {"r²SCAN": 1.26, "HSE06": 1.26, "PBEsol": 1.12}, "initial-state_part_in_r²SCAN_eV": 0.55, "final-state_part_in_r²SCAN_eV": 0.71}], "in_r²SCAN": {"bader_charge_without_and_with_the_hole_e": [-1.33, -0.85], "correction_for_the_hole's_images_already_included_eV": 2.81}}, {"line": "Hf 4f7/2", "atom": "Hf9", "which_is": "surface Hf bonded to 6 O", "atoms_like_it_with_itself": 1, "bond_lengths_ang": {"O": [1.97, 2.08, 2.11, 2.12, 2.14, 2.26]}, "height_over_the_clean_face's_outermost_heavy_atom_ang": -2.3, "binding_energy_eV": {"r²SCAN": 20.88, "HSE06": 20.89, "PBEsol": 20.54}, "shifts": [{"from": "the substrate's own line", "eV": {"r²SCAN": 0.02, "HSE06": 0.06, "PBEsol": 0.03}, "initial-state_part_in_r²SCAN_eV": 0.0, "final-state_part_in_r²SCAN_eV": 0.02}], "in_r²SCAN": {"bader_charge_without_and_with_the_hole_e": [2.61, 2.75], "correction_for_the_hole's_images_already_included_eV": 2.62}}, {"line": "Hf 4f7/2", "atom": "Hf10", "which_is": "surface Hf bonded to 7 O", "atoms_like_it_with_itself": 1, "bond_lengths_ang": {"O": "2.05 to 2.30"}, "height_over_the_clean_face's_outermost_heavy_atom_ang": -2.0, "binding_energy_eV": {"r²SCAN": 21.08, "HSE06": 21.1, "PBEsol": 20.71}, "shifts": [{"from": "the substrate's own line", "eV": {"r²SCAN": 0.23, "HSE06": 0.27, "PBEsol": 0.21}, "initial-state_part_in_r²SCAN_eV": 0.13, "final-state_part_in_r²SCAN_eV": 0.1}], "in_r²SCAN": {"bader_charge_without_and_with_the_hole_e": [2.67, 2.82], "correction_for_the_hole's_images_already_included_eV": 2.63}}], "agreement_of_the_functionals": {"shifts_whose_sign_they_agree_on": 7, "shifts_whose_sign_they_disagree_on": 0, "other_shifts_within_0.1_eV_of_zero_in_one_or_more": 4, "their_mean_span": "0.06 eV, or 13% of the shifts' mean size"}, "clean_face's_top_atoms'_binding_energies_in_r²SCAN_eV": ["O bonded to 2 H and Hf, 0.0 Å deep: 537.98", "Hf bonded to 6 O, 2.1 Å deep: 21.13", "O bonded to H and Hf, 0.3 Å deep: 535.97", "O bonded to H and 2 Hf, 1.0 Å deep: 536.33", "Hf bonded to 7 O, 2.6 Å deep: 21.05", "O bonded to 3 Hf, 1.7 Å deep: 534.41", "O bonded to 4 Hf, 3.0 Å deep: 535.10", "O bonded to 3 Hf, 2.3 Å deep: 534.28"], "structure": {"about": "In Å, with z along the outward normal. The atoms with lines are numbered, and the rest of the species and the slab's nearest atoms follow.", "cell_ang": [[11.87, 0.0, 0.0], [-4.945, 11.033, 0.0], [0.0, 0.0, 28.0]], "atoms": ["Hf1 0.00 0.00 0.00", "N2 -1.71 -1.10 -1.00", "C3 1.71 2.43 -0.38", "N4 1.60 -1.09 0.70", "C5 -0.61 3.10 -0.29", "C6 2.59 -1.21 3.02", "Hf7 -1.61 -1.41 -3.46", "O8 1.37 -0.10 -1.93", "Hf9 -1.44 1.98 -3.92", "Hf10 -0.95 5.92 -3.60", "C 2.45 -0.45 1.71", "C 2.09 -2.40 0.32", "H 1.62 -1.37 3.49", "H 3.07 -2.18 2.87", "H 3.22 -0.64 3.71", "H 3.46 -0.28 1.29", "H 2.03 0.54 1.92", "H 1.67 -2.70 -0.65", "H 3.19 -2.39 0.20", "H 1.84 -3.18 1.05", "C -0.27 1.90 3.52", "C -1.31 1.32 2.56", "N -0.87 0.12 1.88", "C -1.01 -1.03 2.75", "H 0.60 2.23 2.95", "H 0.05 1.17 4.26", "H -0.67 2.76 4.06", "H -2.24 1.11 3.12", "H -1.57 2.10 1.84", "H -0.62 -0.84 3.76", "H -0.46 -1.89 2.36", "H -2.06 -1.33 2.87", "C 2.18 3.59 0.50", "N 0.33 2.00 -0.18", "H 2.06 3.36 1.56", "H 1.64 4.51 0.28", "H 3.24 3.79 0.30", "H 1.85 2.73 -1.43", "H 2.37 1.58 -0.20", "H -0.54 3.80 0.57", "H -1.64 2.74 -0.31", "H -0.43 3.67 -1.21", "C -3.36 0.73 -0.30", "C -3.12 -0.72 -0.65", "C -1.49 -2.42 -0.37", "H -4.43 0.89 -0.12", "H -3.07 1.39 -1.12", "H -2.83 1.00 0.61", "H -3.80 -1.01 -1.46", "H -3.43 -1.32 0.22", "H -2.14 -3.18 -0.83", "H -1.73 -2.40 0.70", "H -0.46 -2.76 -0.50", "H 2.24 -0.24 -1.53", "H 0.73 -1.58 -2.31", "H -1.05 -4.63 -1.45", "O -1.39 1.71 -5.87", "O 0.06 4.96 -5.10", "O 0.32 7.49 -3.90", "O -0.33 0.16 -3.83", "O -2.69 0.49 -3.19", "O -0.61 -2.31 -5.09", "O 0.59 2.52 -3.69", "H -1.50 7.08 -1.19", "O -2.69 5.94 -4.81", "O -1.90 3.97 -3.33", "H -4.21 -3.33 -1.36", "O -3.35 -1.38 -4.76", "O 0.18 -2.34 -2.65", "Hf 1.65 0.67 -3.95", "O -2.58 -3.35 -3.25", "O -2.06 7.78 -3.18", "O 0.83 5.11 -2.61", "H -0.62 5.84 -0.78", "O -3.53 2.42 -4.66", "O -1.35 6.13 -1.34", "H -5.03 2.12 -2.17"]}, "run_times": ["the ground state of a slab in VASP, in PBEsol and then r²SCAN and then HSE06, with its answer to a field (193 atoms): 4,800 s on 16 vCPUs (AMD EPYC).", "a core hole of a slab in VASP, in PBEsol and then r²SCAN and then HSE06, 10 runs (193 atoms): 3,025 to 5,685 s each on 16 vCPUs (AMD EPYC, Intel Xeon)."]}